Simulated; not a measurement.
{"formula": "Sc9Mg3O2", "space_group": "P-3m1", "property": "electric field gradients and quadrupole couplings", "method": {"name": "r²SCAN", "program": "dft", "known_error": "In our tests on 74 crystals, none a known magnet or with a U, 83 quadrupole couplings lay typically 10% from the measured ones, but small ones can be far off, and in four salts with nearly degenerate d orbitals Fe's Mössbauer splittings were mostly 1.6 to 3 times too large."}, "notes": ["The gradients are for atoms at rest. Vzz is the tensor's principal value of largest size. A coupling is the size of eQVzz/h, for the isotope's tabulated quadrupole moment Q (Stone, IAEA, INDC(NDS)-0833, 2021). A site's number counts its element's sites in the structure's order.", "The gradients are those of the magnetic state, whose order, uneven filling of the orbitals or slight distortion can give a site a gradient or an asymmetry that the structure's symmetry forbids. Where it makes a site's atoms differ, the largest is given. An NQR line leaves out the hyperfine field of that order, which would split it."], "caution": "Some of these results are doubtful; see the notes after them.", "structure": {"cell": {"a": 6.397, "c": 7.84}, "sites": [["Sc", "3e", 0.5, 0, 0], ["Sc", "6i", 0.1698, 0.8302, 0.3275], ["Mg", "1a", 0, 0, 0], ["Mg", "2d", "1/3", "2/3", 0.6643], ["O", "2d", "1/3", "2/3", 0.1584]], "relaxed_in": "r²SCAN", "starting_structure": "a calculated one from the Alexandria database"}, "values": {"sites": {"Sc1": {"Vzz_1e21_V_per_m2": -1.74, "asymmetry": 0.16, "Vzz_axis": "towards a neighbouring O", "isotope": "45Sc", "quadrupole_coupling_size_MHz": 9.25, "highest_NQR_line_MHz": 1.98}, "Sc2": {"Vzz_1e21_V_per_m2": -0.59, "asymmetry": 0.35, "Vzz_axis": "towards a neighbouring O", "isotope": "45Sc", "quadrupole_coupling_size_MHz": 3.14, "highest_NQR_line_MHz": 0.665}, "Mg1": {"Vzz_1e21_V_per_m2": 0.18, "asymmetry": 0.0, "isotope": "25Mg", "quadrupole_coupling_size_MHz": 0.879, "highest_NQR_line_MHz": 0.264}, "Mg2": {"Vzz_1e21_V_per_m2": -0.07, "asymmetry": 0.0, "isotope": "25Mg", "quadrupole_coupling_size_MHz": 0.331, "highest_NQR_line_MHz": 0.099}, "O": {"Vzz_1e21_V_per_m2": 0.02}}}, "ground_state": {"method": "r²SCAN", "program": "dft", "energy_above_hull_meV_per_atom": 36, "magnetic_order": "ferromagnetic", "kind_of_order_is_decided_in_this_method": false}, "notes_on_the_results": {"notes": ["At Mg1, Mg2 and O, a coarser mesh of k-points may change the gradient by up to a quarter, or by 0.04 × 10²¹ V/m² where it is small.", "At O the asymmetry comes out as 0.00, and 17O's coupling and highest NQR line as 0.013 and 0.004 MHz. Only Vzz is given as a value, and it shows only that the gradient is near zero, since in a metal so small a one may be mostly the k-mesh's noise.", "The remaining notes are on the crystal's structure and ground state.", "The magnetic order is undecided, since the lowest states are too close to rank with confidence. DFT often gives a metal weak moments that the real one lacks, so this one's may not be real."]}, "run_times": {"this_property": ["r²SCAN single point with electric field gradients, 2 runs (14 atoms, spin-polarised): 33 s (448 k-points) and 58 s (800 k-points) on 16 vCPUs (AMD EPYC)."]}}